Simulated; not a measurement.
{"formula": "EuPdGe3", "space_group": "I4mm", "property": "plasma frequency and Fermi velocity", "method": {"name": "r²SCAN", "program": "The DFT code and BoltzTraP2 26.3.1", "known_error": "In our tests on 28 metals, its plasma frequencies missed the measured ones by 13% in the median and were mostly too high, most of all in the magnets Fe and FeSn, at 1.7 and 2.6 times the measured."}, "notes": ["BoltzTraP2 interpolated the bands from 660 irreducible k-points. The sums over the Fermi surface are at 300 K, without spin–orbit coupling. The plasma frequency is Drude's, unscreened. All electrons are taken to have one mean free path λ, which isn't calculated. Correlations that make electrons heavier are left out.", "These are the figures of the magnetic order that is given, and can change much with that order.", "The remaining notes are on the crystal's structure and ground state.", "r²SCAN puts Eu's filled 4f levels too high, which narrows the gap of a compound of divalent Eu or closes it, and its volume can be 5% too small.", "r²SCAN can choose the wrong magnetic order in a metal."], "values": {"plasma_frequency_eV": 4.06, "rms_fermi_velocity_1e5_m_per_s": 5.81, "resistivity_times_mean_free_path_1e-16_ohm_m2": 18.7, "lowest_plasma_frequency_eV": 2.82, "highest_plasma_frequency_eV": 4.55, "resistivity_times_mean_free_path_along_best_axis_1e-16_ohm_m2": 15.5, "resistivity_times_mean_free_path_along_worst_axis_1e-16_ohm_m2": 31.8}, "structure": {"cell": {"a": 4.463, "c": 10.09}, "sites": [["Eu", "2a", 0, 0, 0], ["Pd", "2a", 0, 0, 0.3513], ["Ge", "2a", 0, 0, 0.5948], ["Ge", "4b", 0, 0.5, 0.2416]], "relaxed_in": "r²SCAN", "starting_structure": "a calculated one from the Materials Project"}, "ground_state": {"method": "r²SCAN", "program": "dft", "energy_above_hull_meV_per_atom": 0, "magnetic_order": "antiferromagnetic"}, "notes_on_the_results": {"notes": ["The plasma frequency is 4.55 eV in the ab plane and 2.82 along c, with a root mean square of 4.06. On their own k-mesh, these sums have 0.38 states per eV and atom at the Fermi level.", "The resistivity times λ is 15.5 × 10⁻¹⁶ Ω m² in the ab plane and 31.8 along c, with a harmonic mean of 18.7."]}, "run_times": {"this_property": ["r²SCAN single point with band energies, 7 runs (10 atoms, 432 k-points, spin-polarised): from 26 s (bands at 50 k-points) to 1.8 min (bands at 660 k-points) on 16 vCPUs (AMD EPYC), summing to 7.4 min.", "BoltzTraP2, band interpolation and Boltzmann transport, 4 runs (10 atoms, 22 bands): from 16 s (50 irreducible k-points) to 29 s (660 irreducible k-points) on 4 vCPUs (AMD EPYC), summing to 86 s.", "Together these used 2.1 vCPU-hours."]}}